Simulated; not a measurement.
{"material": "amorphous SiO₂/largely crystalline HfO₂ with an oxide layer of 50% Nb and 50% P", "family": "dipole layers between amorphous silica and largely crystalline hafnia", "design": {"dopant": "P", "codopant": "Nb", "share": 50}, "added_cations_1e14_per_cm2": {"Nb": 3.63, "P": 3.63}, "method": "Learned potentials made this structure. NEP89 quenched the two films, and PET-MAD relaxed them, and then, with every mass set to 25 u, melted the middle of the stack at 5000 K, held it at 3200 K for 4.5 ps, cooled it to 1400 K in 9 ps and then to 100 K, and relaxed it. r²SCAN at 500 eV (PAW, Γ point, dipole correction) then relaxed it for up to 12 steps, towards 0.12 eV/Å. Atoms tagged 0 stayed where the potentials put them, and those tagged 2 moved as one body. The undoped stacks' and crystalline oxides' values were calculated beforehand in the DFT code, with the same PAW files. A threshold shift is the vacuum step of a blank, which is the same stack with a layer of HfO₂, less this stack's. In trials with P alone, no chain of bonds joined the silica to the hafnia in 3 of 16 cells. The shift of such a cell is that of two separate faces with the oxide between them, and not of a bonded gate stack.", "check_against_measurements": "This method missed its check: for six elements, differences between mean shifts were 0.32 V off, where 0.25 was allowed and predicting no change gives 0.44. That supports a large change's direction, and not its size. The other quantities are unchecked. No measured shift was compared for Nb. No measured shift was compared for P.", "limits": "There is no silicon channel, gate metal or fixed charge, and the layer was put at the interface by hand. The potentials have no explicit long-range electrostatics. PET-MAD's energies favour large dipoles more than r²SCAN's do, so it probably exaggerates differences between layers. The slab's free faces can set its gap. The melt's height is fixed by an assumed volume for each oxide, which the added thickness mostly repeats.", "note": "This is one small glass. Its step scatters from glass to glass by 0.6 to 1.2 V, depending on the layer, so only the mean of many is a prediction. A state's shares are as the DFT code divides it among the atoms, and another division would give other shares.", "zero_of_the_shifts": "The blank only adds HfO₂ to HfO₂, which should shift nothing, yet its vacuum step lies 0.26 ± 0.05 V from that of the stack with no layer, for an unknown cause. So the zero of these shifts is unsure by about that much, and those from the blank were mostly more negative than the measured ones.", "threshold_shift_of_all_cells_V": {"mean": -0.368, "standard_error": 0.099, "cells": 125, "mean_from_the_stack_with_no_layer": -0.098}, "r2SCAN": {"vacuum_step_hafnia_less_silica_eV": -1.036, "slab_gap_eV": 2.858, "highest_filled_state_shares": {"O": 0.94, "Si": 0.0, "Hf": 0.06, "P": 0.0, "Nb": 0.0}, "lowest_empty_state_shares": {"O": 0.31, "Si": 0.0, "Hf": 0.03, "P": 0.01, "Nb": 0.65}, "threshold_shift_V": -0.887, "largest_force_left_eV_per_angstrom": 0.093, "dopants": {"Nb": {"effective_coordination_number": 4.72, "oxygen_bond_angstrom": 1.921, "share_of_its_oxygens_on_Si": 0.06, "share_of_its_oxygens_on_Hf": 0.53}, "P": {"effective_coordination_number": 3.87, "oxygen_bond_angstrom": 1.535, "share_of_its_oxygens_on_Si": 0.07, "share_of_its_oxygens_on_Hf": 0.43}}, "Si_O_Si_bridges": 47, "oxygens_on_one_Si": 2, "O_O_bonds": 0}, "structure_from_the_learned_potentials": {"cell_angstrom": [10.5, 10.5, 30.0], "elements": "O O O O O Si O Si O O O O Si O Si O Si O Si O O O O Si O Si Si Si O Si O O O Si O Si Si O Si Si O O Si O O Si O Si O O O O O O O Si Si O O O O Si O O O O O O Si O O Si O O O O Hf O Hf Hf Hf Hf O O O O O O O Hf O O O O O O Hf O Hf Hf O O O O O O Hf O O O O Hf O Hf O O O Hf O Hf O O O O Hf O O O O O Hf Hf Hf O O Hf Hf O O Hf O Hf Hf Hf P P O O O Nb O Nb O O P O P O O O Nb O O O O O O O O O Nb O", "tags": "1110100010101001100111111110100100011111110100100011001110100000010000101121112222212122212111212212111121221121212122222211221222121111121121121111111111111111111111111111", "positions_angstrom": [[4.097, 2.001, 10.037], [2.31, 7.796, 9.907], [6.07, 5.9, 11.496], [7.817, 4.798, 7.983], [0.092, 4.029, 12.069], [1.522, 1.25, 6.233], [5.402, 3.393, 7.726], [4.64, 0.647, 6.364], [6.34, 10.421, 12.894], [2.52, 8.545, 5.413], [4.236, 4.782, 9.752], [1.077, 5.396, 6.713], [4.367, 0.534, 9.404], [9.558, 6.74, 7.945], [8.636, 4.002, 6.827], [9.618, 0.92, 9.432], [3.395, 7.507, 12.738], [3.071, 0.876, 6.119], [10.462, 2.067, 8.586], [4.431, 8.712, 12.539], [1.949, 8.169, 12.463], [7.801, 6.845, 9.883], [4.05, 0.976, 12.429], [9.909, 5.326, 11.397], [0.307, 1.31, 11.748], [1.159, 7.998, 11.052], [4.988, 10.175, 12.094], [1.106, 8.886, 6.13], [8.588, 5.777, 12.21], [4.436, 5.568, 5.731], [0.708, 10.421, 5.67], [0.736, 2.917, 9.741], [4.964, 9.688, 5.73], [10.241, 6.297, 6.525], [1.336, 2.779, 5.627], [7.741, 9.621, 12.86], [4.692, 5.119, 11.276], [8.671, 10.394, 11.783], [3.849, 2.374, 11.607], [9.959, 0.214, 10.89], [3.595, 6.15, 11.891], [9.486, 4.89, 9.899], [2.011, 4.146, 6.259], [0.285, 9.316, 10.717], [1.316, 8.785, 7.757], [4.153, 4.334, 8.211], [2.365, 2.914, 11.839], [5.995, 3.208, 6.202], [0.04, 7.7, 5.747], [4.352, 5.691, 7.352], [0.338, 6.635, 11.223], [8.257, 9.777, 14.401], [7.597, 3.036, 6.096], [9.241, 5.176, 5.858], [2.966, 10.237, 9.274], [0.85, 2.781, 11.344], [7.46, 6.712, 11.492], [9.753, 3.099, 7.568], [7.494, 8.156, 12.195], [5.626, 4.54, 5.337], [3.855, 8.33, 7.651], [4.02, 8.399, 6.022], [4.667, 7.1, 5.286], [5.421, 1.825, 5.598], [1.115, 1.322, 7.778], [5.256, 10.191, 10.478], [2.792, 3.655, 7.613], [5.012, 0.698, 7.948], [2.661, 8.774, 8.674], [3.067, 4.83, 5.217], [4.775, 3.655, 12.007], [8.626, 5.834, 8.913], [4.155, 0.195, 18.911], [9.23, 0.261, 21.143], [2.24, 1.976, 24.781], [5.608, 0.309, 21.138], [4.318, 9.273, 17.228], [0.792, 8.137, 18.677], [7.49, 8.374, 24.354], [2.238, 5.788, 23.259], [0.489, 8.375, 24.357], [0.49, 3.123, 24.356], [7.49, 6.901, 22.966], [2.458, 0.31, 21.02], [0.489, 9.625, 22.772], [9.24, 2.888, 20.947], [0.49, 1.652, 22.967], [5.74, 7.229, 24.78], [0.49, 4.375, 22.774], [7.518, 9.265, 20.735], [9.237, 9.668, 24.728], [3.678, 5.424, 19.007], [2.273, 5.546, 21.144], [4.151, 2.834, 18.788], [9.238, 1.976, 24.78], [1.612, 2.127, 14.59], [3.99, 8.374, 24.358], [7.488, 1.651, 22.966], [5.798, 1.553, 19.55], [5.738, 5.787, 23.258], [3.387, 6.902, 14.296], [0.711, 5.409, 19.052], [5.768, 5.398, 21.081], [4.994, 7.538, 16.54], [2.239, 7.227, 24.783], [9.22, 8.288, 20.506], [5.738, 0.538, 23.256], [9.239, 7.227, 24.782], [5.808, 8.309, 20.614], [2.154, 8.253, 20.935], [3.987, 4.373, 22.775], [4.075, 9.304, 20.637], [7.489, 9.624, 22.771], [4.19, 4.476, 17.353], [3.987, 9.624, 22.773], [0.712, 3.772, 16.232], [2.237, 9.669, 24.731], [2.238, 0.538, 23.257], [0.489, 6.902, 22.967], [9.239, 0.539, 23.255], [5.739, 1.978, 24.781], [5.738, 4.419, 24.733], [5.647, 2.936, 20.956], [7.418, 0.16, 19.278], [7.489, 3.123, 24.357], [3.989, 1.651, 22.968], [9.225, 5.396, 21.191], [3.989, 6.9, 22.97], [7.487, 4.374, 22.773], [2.236, 4.418, 24.733], [7.518, 4.239, 20.694], [9.239, 5.788, 23.258], [0.361, 9.36, 20.627], [2.146, 3.04, 20.498], [8.762, 1.056, 17.124], [2.331, 1.424, 19.353], [4.07, 4.234, 20.669], [9.238, 4.417, 24.73], [3.697, 8.174, 18.89], [9.103, 1.475, 19.411], [5.74, 9.669, 24.73], [0.333, 4.158, 20.702], [2.242, 6.85, 19.508], [3.989, 3.123, 24.358], [5.91, 6.611, 15.716], [7.433, 5.089, 17.572], [10.204, 6.373, 16.923], [0.322, 9.847, 15.604], [8.265, 5.35, 18.839], [10.163, 4.643, 17.593], [2.709, 5.9, 16.561], [8.064, 10.104, 16.317], [7.448, 2.703, 19.222], [8.377, 4.21, 16.73], [2.281, 6.234, 15.142], [6.428, 7.137, 14.459], [1.887, 3.436, 15.302], [6.116, 4.477, 17.992], [2.266, 9.036, 16.783], [6.281, 9.957, 16.817], [0.39, 8.224, 16.821], [7.164, 6.41, 16.789], [0.48, 0.441, 19.312], [3.764, 0.009, 15.616], [9.066, 8.738, 17.148], [1.892, 1.294, 17.311], [5.233, 5.227, 15.721], [1.091, 7.15, 15.108], [10.362, 3.104, 18.761], [2.005, 4.785, 14.418], [1.951, 0.346, 15.795], [3.198, 3.291, 16.048]]}, "structure_after_r2SCAN": {"cell_angstrom": [10.5, 10.5, 30.0], "elements": "O O O O O Si O Si O O O O Si O Si O Si O Si O O O O Si O Si Si Si O Si O O O Si O Si Si O Si Si O O Si O O Si O Si O O O O O O O Si Si O O O O Si O O O O O O Si O O Si O O O O Hf O Hf Hf Hf Hf O O O O O O O Hf O O O O O O Hf O Hf Hf O O O O O O Hf O O O O Hf O Hf O O O Hf O Hf O O O O Hf O O O O O Hf Hf Hf O O Hf Hf O O Hf O Hf Hf Hf P P O O O Nb O Nb O O P O P O O O Nb O O O O O O O O O Nb O", "tags": "1110100010101001100111111110100100011111110100100011001110100000010000101121112222212122212111212212111121221121212122222211221222121111121121121111111111111111111111111111", "positions_angstrom": [[4.105, 1.999, 10.034], [2.3, 7.794, 9.9], [6.07, 5.897, 11.483], [7.817, 4.798, 7.983], [0.076, 4.004, 12.062], [1.522, 1.25, 6.233], [5.402, 3.393, 7.726], [4.64, 0.647, 6.364], [6.357, 10.414, 12.908], [2.52, 8.545, 5.413], [4.238, 4.769, 9.748], [1.077, 5.396, 6.713], [4.378, 0.532, 9.408], [9.558, 6.74, 7.945], [8.636, 4.002, 6.827], [9.619, 0.916, 9.418], [3.41, 7.507, 12.7], [3.071, 0.876, 6.119], [10.462, 2.067, 8.586], [4.443, 8.724, 12.544], [1.965, 8.186, 12.454], [7.788, 6.829, 9.873], [4.071, 0.991, 12.429], [9.917, 5.316, 11.394], [0.334, 1.286, 11.717], [1.158, 7.989, 11.053], [5.005, 10.186, 12.102], [1.106, 8.886, 6.13], [8.592, 5.779, 12.188], [4.436, 5.568, 5.731], [0.708, 10.421, 5.67], [0.732, 2.92, 9.734], [4.964, 9.688, 5.73], [10.241, 6.297, 6.525], [1.336, 2.779, 5.627], [7.759, 9.619, 12.816], [4.693, 5.121, 11.262], [8.651, 10.436, 11.745], [3.856, 2.381, 11.6], [9.958, 0.206, 10.869], [3.59, 6.178, 11.812], [9.5, 4.898, 9.891], [2.011, 4.146, 6.259], [0.254, 9.288, 10.721], [1.316, 8.785, 7.757], [4.153, 4.334, 8.211], [2.37, 2.918, 11.812], [5.995, 3.208, 6.202], [0.04, 7.7, 5.747], [4.352, 5.691, 7.352], [0.369, 6.61, 11.245], [8.328, 9.7, 14.335], [7.597, 3.036, 6.096], [9.241, 5.176, 5.858], [2.976, 10.231, 9.287], [0.853, 2.77, 11.333], [7.457, 6.707, 11.484], [9.753, 3.099, 7.568], [7.5, 8.179, 12.12], [5.626, 4.54, 5.337], [3.855, 8.33, 7.651], [4.02, 8.399, 6.022], [4.667, 7.1, 5.286], [5.421, 1.825, 5.598], [1.115, 1.322, 7.778], [5.271, 10.199, 10.486], [2.792, 3.655, 7.613], [5.012, 0.698, 7.948], [2.661, 8.774, 8.674], [3.067, 4.83, 5.217], [4.771, 3.666, 12.008], [8.626, 5.834, 8.913], [4.308, -0.036, 18.739], [9.398, -0.043, 20.968], [2.411, 1.647, 24.601], [5.79, 0.005, 20.949], [4.43, 9.125, 17.029], [0.957, 7.941, 18.507], [7.66, 8.045, 24.174], [2.409, 5.458, 23.079], [0.66, 8.046, 24.177], [0.66, 2.794, 24.176], [7.66, 6.572, 22.786], [2.616, 0.009, 20.843], [0.659, 9.296, 22.592], [9.423, 2.6, 20.795], [0.661, 1.323, 22.787], [5.911, 6.9, 24.6], [0.661, 4.046, 22.594], [7.693, 8.976, 20.545], [9.408, 9.339, 24.548], [3.871, 5.199, 18.843], [2.446, 5.251, 20.955], [4.305, 2.596, 18.616], [9.409, 1.647, 24.6], [1.686, 2.001, 14.424], [4.161, 8.045, 24.178], [7.659, 1.322, 22.786], [5.967, 1.273, 19.369], [5.909, 5.458, 23.078], [3.465, 6.836, 14.224], [0.861, 5.205, 18.893], [5.942, 5.097, 20.895], [5.18, 7.461, 16.265], [2.41, 6.898, 24.603], [9.4, 8.004, 20.313], [5.909, 0.209, 23.076], [9.41, 6.898, 24.602], [5.978, 8.018, 20.402], [2.334, 7.954, 20.766], [4.158, 4.044, 22.595], [4.255, 9.014, 20.45], [7.659, 9.296, 22.591], [4.332, 4.242, 17.196], [4.158, 9.295, 22.593], [0.852, 3.649, 16.091], [2.407, 9.34, 24.551], [2.409, 0.21, 23.077], [0.66, 6.573, 22.788], [9.41, 0.21, 23.075], [5.91, 1.649, 24.601], [5.909, 4.09, 24.553], [5.788, 2.63, 20.781], [7.611, -0.107, 19.102], [7.66, 2.794, 24.177], [4.16, 1.322, 22.788], [9.383, 5.11, 20.997], [4.16, 6.571, 22.79], [7.658, 4.045, 22.594], [2.407, 4.089, 24.554], [7.685, 3.953, 20.524], [9.41, 5.459, 23.078], [0.527, 9.089, 20.45], [2.298, 2.757, 20.317], [8.954, 0.91, 17.019], [2.499, 1.152, 19.196], [4.231, 3.954, 20.484], [9.409, 4.088, 24.55], [3.832, 7.959, 18.671], [9.279, 1.225, 19.25], [5.91, 9.34, 24.55], [0.5, 3.899, 20.518], [2.41, 6.6, 19.32], [4.16, 2.794, 24.178], [6.058, 6.428, 15.543], [7.554, 4.844, 17.37], [10.286, 6.212, 16.805], [0.396, 9.7, 15.51], [8.393, 5.082, 18.641], [10.263, 4.479, 17.457], [2.836, 5.751, 16.455], [8.184, 9.975, 16.255], [7.609, 2.443, 19.066], [8.51, 4.032, 16.492], [2.387, 6.084, 15.042], [6.658, 6.855, 14.284], [2.001, 3.289, 15.149], [6.269, 4.158, 17.763], [2.369, 8.861, 16.582], [6.385, 9.918, 16.72], [0.49, 8.059, 16.677], [7.24, 6.207, 16.685], [0.648, 0.205, 19.15], [3.854, -0.158, 15.427], [9.153, 8.56, 17.04], [2.019, 1.112, 17.15], [5.31, 5.084, 15.572], [1.158, 6.95, 14.99], [10.475, 2.919, 18.594], [2.162, 4.653, 14.285], [2.043, 0.19, 15.62], [3.319, 3.108, 15.874]]}, "run_times": ["melt and quench of 2 cells with the learned potential PET-MAD, 64 runs (172 atoms): 2,159 to 6,848 s each on 4 vCPUs (AMD EPYC, Intel Xeon).", "r²SCAN relaxation, 127 runs (172 atoms): 137 to 785 s each on 16 vCPUs (AMD EPYC, Intel Xeon).", "HSE06 single point, 4 runs (172 atoms): 536 to 922 s each on 16 vCPUs (AMD EPYC, Intel Xeon)."]}